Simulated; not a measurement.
{"formula": "Ca(OH)2", "space_group": "C2/c", "property": "phonon spectrum", "method": {"name": "harmonic phonons by finite displacements in r²SCAN", "program": "The DFT code for the forces and phonopy 4.13 for the interpolation, with our own scripts for the force constants and sums", "known_error": "In our tests of r²SCAN on insulators without moments, the highest optical frequency at Γ, without any longitudinal shift, was typically 1.3% from the measured one (91 crystals) and the entropy at 298 K 1.2% (62), with nine in ten within about 6 and 4%, but one soft polar mode was 30% too low."}, "notes": ["The force constants are from frozen waves at 6 distinct wavevectors, on a superlattice that is at least 11 Å across.", "The LO–TO splitting is from Born charges and ε∞ found by perturbation theory with r²SCAN.", "The optical frequencies at Γ are without the shift of the longitudinal modes.", "The sums over the modes are given whether or not the crystal survives to each temperature, and leave out anharmonicity and thermal expansion.", "An instability between the calculated wavevectors could be missed, as could a weak one to a uniform strain.", "The Debye temperature is that of a Debye spectrum with the same mean frequency, and can lie far from the usual one, which rests on the sound waves.", "The dispersion's lines are in the reciprocal axes of the conventional cell, and run from Γ up to the wave that doubles the primitive cell. A point with * is interpolated, which is least sure for the lowest branches, and can make a real mode imaginary. At ζ = 0 the longitudinal modes have their shift for that direction.", "Wavevectors q are in the reciprocal axes of the conventional cell.", "The remaining notes are on the crystal's structure and ground state.", "The gap in r²SCAN is typically 20 to 30% too narrow, by our tests."], "values": {"has_imaginary_modes": false, "highest_frequency_cm-1": 3804, "optical_frequencies_at_gamma_cm-1": [103, 122, 154, 170, 178, 179, 194, 196, 206, 207, 210, 215, 222, 236, 238, 247, 250, 254, 264, 267, 270, 285, 294, 300, 307, 315, 339, 345, 364, 365, 372, 377, 378, 397, 455, 466, 477, 576, 580, 608, 656, 668, 737, 749, 829, 868, 888, 914, 932, 3662, 3664, 3673, 3674, 3787, 3795, 3796, 3801], "highest_longitudinal_frequency_at_gamma_cm-1": 3804, "frequencies_at_zone_boundary_cm-1": {"q = (1, 0, 0)": [74, 91, 124, 130, 131, 138, 152, 176, 181, 183, 187, 193, 193, 222, 237, 238, 244, 252, 258, 266, 275, 281, 292, 297, 301, 302, 305, 315, 315, 329, 337, 347, 354, 360, 371, 378, 428, 431, 493, 501, 567, 590, 640, 656, 689, 743, 752, 804, 870, 884, 928, 943, 3663, 3668, 3673, 3676, 3788, 3795, 3796, 3800], "q = (1/2, 1/2, 0)": [84, 88, 97, 112, 139, 150, 153, 156, 168, 190, 198, 210, 211, 222, 222, 228, 242, 242, 248, 254, 257, 273, 280, 284, 302, 304, 308, 320, 327, 334, 336, 355, 355, 369, 379, 396, 419, 450, 476, 504, 570, 584, 650, 657, 684, 746, 747, 814, 888, 900, 911, 915, 3663, 3666, 3674, 3678, 3788, 3795, 3796, 3802], "q = (0, 0, 1/2)": [91, 91, 101, 101, 135, 135, 157, 157, 176, 176, 190, 190, 208, 208, 226, 226, 245, 245, 246, 246, 257, 257, 285, 285, 299, 299, 310, 310, 339, 339, 361, 361, 370, 370, 393, 393, 457, 457, 496, 496, 572, 572, 638, 638, 722, 722, 791, 791, 878, 878, 929, 929, 3664, 3664, 3673, 3673, 3790, 3790, 3800, 3800], "q = (1/2, 1/2, 1/2)": [97, 107, 113, 127, 133, 141, 147, 158, 164, 177, 186, 194, 196, 213, 214, 221, 239, 250, 256, 259, 272, 277, 282, 289, 296, 304, 311, 320, 321, 326, 339, 340, 358, 362, 374, 395, 461, 465, 498, 518, 554, 564, 632, 644, 726, 736, 771, 791, 891, 892, 903, 917, 3665, 3665, 3673, 3677, 3790, 3791, 3800, 3800], "q = (1, 0, 1/2)": [107, 107, 132, 132, 142, 142, 160, 160, 164, 164, 190, 190, 202, 202, 232, 232, 245, 245, 264, 264, 275, 275, 284, 284, 295, 295, 296, 296, 320, 320, 336, 336, 360, 360, 380, 380, 471, 471, 505, 505, 559, 559, 633, 633, 731, 731, 780, 780, 878, 878, 923, 923, 3667, 3667, 3674, 3674, 3791, 3791, 3799, 3799]}, "dispersion_cm-1": {"(ζ, 0, 0)": {"ζ = 0": [0, 0, 0, 122, 154, 170, 170, 178, 180, 194, 196, 206, 207, 210, 222, 236, 238, 247, 248, 250, 264, 266, 270, 285, 294, 300, 306, 315, 339, 345, 364, 365, 372, 377, 378, 392, 439, 455, 466, 501, 576, 580, 608, 656, 668, 737, 749, 829, 868, 888, 932, 953, 3664, 3669, 3673, 3674, 3787, 3795, 3797, 3801], "ζ = 1/2*": [56, 61, 99, 136, 140, 147, 151, 175, 185, 185, 194, 199, 202, 217, 227, 233, 244, 251, 256, 257, 265, 271, 284, 290, 292, 293, 315, 321, 326, 332, 350, 354, 358, 371, 376, 397, 436, 439, 481, 499, 573, 585, 626, 653, 682, 739, 750, 816, 869, 887, 930, 949, 3663, 3668, 3673, 3675, 3788, 3795, 3797, 3800], "ζ = 1": [74, 91, 124, 130, 131, 138, 152, 176, 181, 183, 187, 193, 193, 222, 237, 238, 244, 252, 258, 266, 275, 281, 292, 297, 301, 302, 305, 315, 315, 329, 337, 347, 354, 360, 371, 378, 428, 431, 493, 501, 567, 590, 640, 656, 689, 743, 752, 804, 870, 884, 928, 943, 3663, 3668, 3673, 3676, 3788, 3795, 3796, 3800]}, "(0, ζ, 0)": {"ζ = 0": [0, 0, 0, 103, 122, 154, 170, 178, 179, 194, 201, 206, 207, 215, 217, 222, 236, 238, 250, 253, 254, 264, 267, 284, 285, 300, 307, 315, 339, 345, 355, 365, 372, 377, 378, 394, 397, 466, 477, 497, 576, 580, 656, 667, 668, 749, 757, 829, 868, 888, 914, 932, 3662, 3664, 3674, 3680, 3787, 3795, 3796, 3804], "ζ = 1/2*": [66, 89, 118, 126, 127, 143, 149, 152, 168, 181, 196, 203, 206, 214, 223, 233, 237, 250, 251, 258, 269, 273, 278, 282, 287, 301, 321, 323, 333, 337, 342, 351, 355, 366, 377, 394, 406, 442, 495, 498, 571, 583, 653, 663, 683, 743, 754, 813, 890, 895, 912, 913, 3661, 3666, 3673, 3679, 3788, 3795, 3795, 3803], "ζ = 1": [74, 91, 124, 130, 131, 138, 152, 176, 181, 183, 187, 193, 193, 222, 237, 238, 244, 252, 258, 266, 275, 281, 292, 297, 301, 302, 305, 315, 315, 329, 337, 347, 354, 360, 371, 378, 428, 431, 493, 501, 567, 590, 640, 656, 689, 743, 752, 804, 870, 884, 928, 943, 3663, 3668, 3673, 3676, 3788, 3795, 3796, 3800]}, "(0, 0, ζ)": {"ζ = 0": [0, 0, 0, 122, 154, 170, 176, 178, 183, 194, 196, 206, 207, 210, 222, 230, 236, 238, 247, 250, 258, 264, 270, 283, 285, 294, 300, 315, 339, 345, 349, 364, 365, 372, 378, 385, 455, 466, 476, 552, 576, 580, 608, 656, 675, 737, 749, 829, 868, 888, 927, 932, 3663, 3664, 3673, 3674, 3787, 3795, 3796, 3801], "ζ = 1/4*": [50, 50, 84, 122, 137, 146, 164, 167, 181, 186, 192, 205, 207, 217, 224, 232, 232, 242, 245, 250, 256, 259, 274, 285, 294, 300, 304, 312, 336, 341, 357, 362, 367, 370, 386, 391, 455, 468, 472, 530, 574, 577, 617, 652, 696, 734, 762, 818, 871, 885, 928, 931, 3663, 3664, 3673, 3674, 3788, 3792, 3798, 3801], "ζ = 1/2": [91, 91, 101, 101, 135, 135, 157, 157, 176, 176, 190, 190, 208, 208, 226, 226, 245, 245, 246, 246, 257, 257, 285, 285, 299, 299, 310, 310, 339, 339, 361, 361, 370, 370, 393, 393, 457, 457, 496, 496, 572, 572, 638, 638, 722, 722, 791, 791, 878, 878, 929, 929, 3664, 3664, 3673, 3673, 3790, 3790, 3800, 3800]}}, "density_of_states": {"bin_width_cm-1": 200, "percent_of_modes": [20, 40, 10, 9, 8, 0, 0, 0, 0, 0, 0, 0, 0, 0, 0, 0, 0, 0, 12, 1]}, "mean_frequency_cm-1": 826, "mean_frequency_by_element_cm-1": {"Ca": 215, "O": 349, "H": 1609}, "debye_temperature_of_the_mean_frequency_K": 1585, "widest_gap_cm-1": 2707, "branch_groups": [{"branches": 42, "range_cm-1": [0, 590], "kinetic_energy_percent": {"O": 55, "Ca": 28, "H": 17}}, {"branches": 6, "range_cm-1": [608, 829], "kinetic_energy_percent": {"H": 93}}, {"branches": 4, "range_cm-1": [868, 954], "kinetic_energy_percent": {"H": 97}}, {"branches": 4, "range_cm-1": [3661, 3680], "kinetic_energy_percent": {"H": 94}}, {"branches": 4, "range_cm-1": [3787, 3804], "kinetic_energy_percent": {"H": 94}}], "zero_point_energy_meV_per_atom": 153.7, "vibrational_free_energy_meV_per_atom": {"50 K": 154, "100 K": 153, "200 K": 146, "298 K": 132, "600 K": 61, "1000 K": -82}, "vibrational_entropy_J_per_K_mol_atoms": {"50 K": 0.7, "100 K": 3.4, "200 K": 10.1, "298 K": 15.9, "600 K": 28.7, "1000 K": 39.2}, "isochoric_heat_capacity_J_per_K_mol_atoms": {"50 K": 1.8, "100 K": 6.5, "200 K": 12.9, "298 K": 16.2, "600 K": 19.8, "1000 K": 21.4}, "isochoric_specific_heat_at_298_K_J_per_g_K": 1.09, "mean_on_site_force_constant_N_per_m": {"Ca": 139, "O": 342, "H": 278}, "rms_displacement_along_one_axis_at_298_K_Å": {"Ca": 0.094, "O": 0.107, "H": 0.189}, "rms_displacement_along_one_axis_at_0_K_Å": {"Ca": 0.05, "O": 0.066, "H": 0.153}, "rms_displacement_by_axis_at_298_K_Å": {"Ca": {"a": 0.098, "b": 0.091, "c": 0.087}, "O": {"a": 0.106, "b": 0.103, "c": 0.106}, "H": {"a": 0.172, "b": 0.184, "c": 0.206}}}, "measured": ["Measured on Ca(OH)2 (portlandite, P-3m1): heat capacity 87.51 J/(mol K), or 17.5 J/(K·mol of atoms) (298 K).", "Measured on Ca(OH)2 (portlandite, P-3m1): heat capacity 87.51 J/(mol K) (298 K).", "Measured on Ca(OH)2 (portlandite, P-3m1): highest zone-centre phonon 3637 cm⁻¹ (powder, FTIR).", "Measured on Ca(OH)2 (P-3m1): highest zone-centre phonon 3620 cm⁻¹ (Raman spectroscopy).", "Measured on Ca(OH)2 (brucite type, P-3m1): highest zone-centre phonon 3645 cm⁻¹ (powder, infrared spectroscopy).", "Measured on Ca(OH)2 (portlandite, P-3m1): standard entropy 16.7 J/(K·mol of atoms) (298.15 K).", "Measured on Ca(OH)2 (portlandite, P-3m1): standard entropy 83.4 J/(mol K) (298 K).", "Measured on Ca(OH)2 (portlandite, P-3m1): standard entropy 83.4 J/(mol K) (298.15 K)."], "structure": {"cell": {"a": 9.551, "b": 7.06, "c": 6.177, "beta": 111.8}, "sites": [["Ca", "8f", 0.183, 0.1305, 0.2169], ["O", "8f", 0.0994, 0.171, 0.527], ["O", "8f", 0.1576, 0.4097, 0.9974], ["H", "8f", 0.0418, 0.2512, 0.5905], ["H", "8f", 0.0824, 0.4954, 0.4253]], "relaxed_in": "r²SCAN", "starting_structure": "a calculated one from the Open Quantum Materials Database"}, "ground_state": {"method": "r²SCAN", "program": "dft", "energy_above_hull_meV_per_atom": 20, "magnetic_order": "none"}, "notes_on_the_results": {"notes": ["The zone's boundary is listed only where a wave doubles the cell. The softest mode there has 65% of its kinetic energy on Ca and 29% on O. H moves furthest.", "The remaining notes are on the crystal's structure and ground state.", "The crystal lies 20 meV per atom above another structure of this formula, a measured one (COD 1001769) in space group P-3m1."]}, "run_times": {"this_property": ["r²SCAN single point, 33 runs (20 atoms, 4×4×4 k-mesh): 11 to 16 s each on 4 vCPUs (AMD EPYC), summing to 7.7 min.", "r²SCAN single point, 106 runs (40 atoms, 32 k-points): 7 to 26 s each on 16 vCPUs, summing to 19 min.", "r²SCAN DFPT permittivity and Born charges with their ground state (20 atoms, 48 k-points, further k-points of its own for the field's response): 10 s on 16 vCPUs (AMD EPYC).", "phonopy, phonon spectrum and thermal properties from given force constants (20 atoms): 6 s on 4 vCPUs (AMD EPYC).", "phonopy, phonon density of states from given force constants (20 atoms): 3 s on 4 vCPUs (AMD EPYC).", "phonopy, phonon dispersion from given force constants (20 atoms): 1 s on 4 vCPUs (AMD EPYC).", "Together these used 5.5 vCPU-hours."]}}